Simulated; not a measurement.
{"formula": "ZnMnF4", "space_group": "P2_1/c", "property": "lattice thermal conductivity", "of": {"temperature_K": 300}, "method": {"name": "the phonons' Boltzmann equation with three-phonon, four-phonon and isotope scattering but none by spins, and wave-like tunnelling between branches, on forces from r²SCAN+U", "program": "The DFT code, phono3py 4.13 and FourPhonon 1.3, with our own scripts for the force constants", "known_error": "In our test of r²SCAN near 300 K on 44 crystals that are bonded in three dimensions, it lay typically 13% above single crystals' measured values and 50% above polycrystals', and one in ten was off by a factor of 2. None of those was a metal or a magnet, or held hydrogen."}, "notes": ["The crystal is taken as perfectly ordered, and any mixing of its elements on one kind of site, as in a solid solution, would usually lower the conductivity, and greatly if their masses differ widely.", "The conductivity is a mean over directions, for the perfect lattice as it is at 0 K, whether or not that survives to this temperature.", "The force constants were fitted to the forces in 58 randomly displaced supercells, with Born charges found by perturbation theory with PBEsol+U, on the crystal as relaxed in that, with a U of 3.9 eV on Mn.", "The forces are those of the antiferromagnetic state that was calculated, at 0 K. Heat that the spins carry is left out, and so is their scattering of phonons. That scattering would lower the lattice's part, above all where the spins are disordered. In our test at 300 K, MnF₂, MnO and MnTe, and NiO and Fe₂O₃ with a U, came out at 0.7 to 1.4 times their measured conductivities, but Cr₂O₃ at 3.4 times.", "The strongest bonds set the cubic forces' share, which says little of a loosely held atom.", "The carriers' medians are weighted by the heat that each mode carries, and that of the free path needn't be the product of the other two. These medians follow whichever modes still carry the heat, so more scattering can raise them.", "Branches are counted from the lowest at each wavevector.", "The phonons' mesh has 729 wavevectors, and a listed mode's share of the heat is that of all its equivalent wavevectors together. The modes nearest Γ also stand for the longer waves that the mesh misses, so their shares, and those of the lowest frequencies, depend on the mesh.", "Tunnelling between branches is in the conductivity, and is left out of the shares of the heat and of the medians.", "An element's sites are numbered in the order in which the structure lists them.", "The heat capacity and the diffusivity too are the vibrations' alone.", "Wavevectors q are in the reciprocal axes of the conventional cell.", "The remaining notes are on the crystal's structure and ground state.", "In our tests on five chlorides and bromides, the gap in r²SCAN with a U was up to 1.5 eV too narrow. We have tested no fluoride, whose gap may be several eV too narrow.", "r²SCAN+U can choose the wrong magnetic order, or give one to a crystal that really has none."], "structure": {"cell": {"a": 5.746, "b": 4.818, "c": 5.751, "beta": 111.73}, "sites": [["Zn", "2a", 0, 0, 0], ["Mn", "2d", 0.5, 0, 0.5], ["F", "4e", 0.1423, 0.2031, 0.3387], ["F", "4e", 0.3416, 0.6808, 0.6387]], "relaxed_in": "r²SCAN+U (U = 1.7 eV on Mn)", "starting_structure": "a calculated one from the Alexandria database"}, "values": {"conductivity_W_per_m_K": 5.5, "conductivity_by_axis_W_per_m_K": {"a": 5.3, "b": 5.0, "c": 5.5}, "principal_conductivities_W_per_m_K": [4.9, 5.0, 6.4], "isotopically_pure_conductivity_W_per_m_K": 5.5, "conductivity_in_100_nm_grains_W_per_m_K": 4.5, "conductivity_by_axis_within_one_100_nm_grain_W_per_m_K": {"a": 4.4, "b": 4.1, "c": 4.5}, "frequency_below_which_heat_is_carried_in_100_nm_grains_cm-1": {"50%": 87, "90%": 217}, "percent_of_heat_by_the_lowest_three_branches_in_100_nm_grains": 51, "lattice_thermal_diffusivity_mm2_per_s": 1.9, "isochoric_heat_capacity_MJ_per_m3_K": 2.94, "heat_carriers": {"median_free_path_nm": 11, "median_speed_km_per_s": 2.7, "median_lifetime_ps": 3.7, "percent_of_heat_capacity_that_carries_half_the_heat": 2.3}, "frequency_below_which_heat_is_carried_cm-1": {"50%": 74, "90%": 197}, "percent_of_heat_by_frequency_cm-1": {"0 to 50": 32, "50 to 100": 34, "100 to 150": 14, "150 to 200": 10, "200 to 250": 4, "250 to 300": 2, "over 300": 4}, "percent_of_heat_by_branch": {"1": 28, "2": 20, "3": 11, "4": 6, "5": 4, "6": 5, "7 to 36": 26}, "modes_that_carry_the_most_heat": [{"branch": 3, "at": "q = (1/9, 0, 0)", "equivalent_wavevectors": 2, "frequency_cm-1": 42, "speed_km_per_s": 6.1, "lifetime_ps": 15, "percent_of_heat": 1.5}, {"branch": 1, "at": "q = (0, 0, 1/9)", "equivalent_wavevectors": 2, "frequency_cm-1": 19, "speed_km_per_s": 2.7, "lifetime_ps": 76, "percent_of_heat": 1.4}, {"branch": 1, "at": "q = (0, 1/9, 1/9)", "equivalent_wavevectors": 4, "frequency_cm-1": 24, "speed_km_per_s": 2.8, "lifetime_ps": 34, "percent_of_heat": 1.4}, {"branch": 1, "at": "q = (1/9, 0, 0)", "equivalent_wavevectors": 2, "frequency_cm-1": 18, "speed_km_per_s": 2.6, "lifetime_ps": 74, "percent_of_heat": 1.4}, {"branch": 1, "at": "q = (1/9, 1/9, 0)", "equivalent_wavevectors": 4, "frequency_cm-1": 24, "speed_km_per_s": 2.9, "lifetime_ps": 32, "percent_of_heat": 1.4}, {"branch": 3, "at": "q = (0, 0, 1/9)", "equivalent_wavevectors": 2, "frequency_cm-1": 42, "speed_km_per_s": 6.1, "lifetime_ps": 14, "percent_of_heat": 1.3}, {"branch": 3, "at": "q = (0, 1/9, 0)", "equivalent_wavevectors": 2, "frequency_cm-1": 41, "speed_km_per_s": 5.2, "lifetime_ps": 14, "percent_of_heat": 1.2}, {"branch": 2, "at": "q = (1/9, 1/9, 0)", "equivalent_wavevectors": 4, "frequency_cm-1": 35, "speed_km_per_s": 3.4, "lifetime_ps": 19, "percent_of_heat": 1.2}], "heat_capacity_weighted_anharmonic_linewidth_percent_of_frequency": 3.7, "cubic_forces_at_classical_thermal_displacements_percent_of_harmonic": 22, "four_phonon_percent_of_heat_carrying_phonons_scattering": 13, "tunnelling_percent_of_conductivity": 12}, "ground_state": {"method": "r²SCAN+U", "program": "dft", "energy_above_hull_meV_per_atom": 3, "magnetic_order": "antiferromagnetic"}, "notes_on_the_results": {"notes": ["The direction of the lowest principal value lies 31° from a.", "The conductivity would be 15% higher without four-phonon scattering, and unchanged in the relaxation-time approximation.", "Our own correction for the longest sound waves, which phono3py's mesh samples poorly, gives 8% of the conductivity.", "The grains' walls are taken to scatter every phonon. The conductivity in grains includes 0.65 W/(m K) of tunnelling, which was calculated again with the walls' scattering added to the modes' widths. The values by axis within one grain include tunnelling.", "Tunnelling isn't calculated again for the mean values without four-phonon scattering and with one isotope of each element, but is held at 0.65 W/(m K).", "By the fitted force constants, the lowest optical mode at Γ is 55 cm⁻¹, with 100% of its kinetic energy on F (55% on F1 and 45% on F2); and the lowest mode of the waves that double the cell, at q = (1/2, 1/2, 1/2), is 58 cm⁻¹, with 44% of its kinetic energy on Mn, 35% on Zn and 21% on F (12% on F2). A mode can be low because its atoms are heavy, so these shares needn't show which atom is held most loosely.", "A separate calculation of its harmonic spectrum, by frozen waves, found no imaginary mode at its own wavevectors."]}, "run_times": {"this_property": ["Drawing of randomly displaced supercells: 2 s on 4 vCPUs (AMD EPYC).", "r²SCAN+U single point, 62 runs (spin-polarised): from 9 s (72 atoms, 4 k-points) to 55 s (120 atoms, 6 k-points) on 16 vCPUs (AMD EPYC), summing to 30 min.", "PBEsol+U single point (24 atoms, 36 k-points, spin-polarised): 15 s on 4 vCPUs (AMD EPYC).", "PBEsol+U single point (24 atoms, 144 k-points, spin-polarised): 11 s on 16 vCPUs (AMD EPYC).", "PBEsol+U relaxation (24 atoms, 36 k-points, spin-polarised, 5 steps): 10 s on 16 vCPUs (AMD EPYC).", "PBEsol+U single point with band energies, 2 runs (24 atoms, 144 k-points, spin-polarised): 13 s (bands at 20 k-points) and 27 s (bands at 92 k-points) on 16 vCPUs (AMD EPYC).", "PBEsol+U DFPT permittivity and Born charges with their ground state (24 atoms, 36 k-points, further k-points of its own for the field's response, spin-polarised): 38 s on 16 vCPUs (AMD EPYC).", "phono3py and FourPhonon, phonon Boltzmann transport with three-phonon scattering and randomly sampled four-phonon processes, after a fit of force constants to given forces (12 atoms, 729 three-phonon q-points): 6.7 min on 16 vCPUs (AMD EPYC).", "Together these used 10 vCPU-hours."]}}